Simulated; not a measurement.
{"step": "N–H + H on an anion → bare N + H₂, in a cell of charge +1", "site": "a dangling bond on N, backed by two Ga and one Al", "place": "1.0 Å into the Al₀.₂₅Ga₀.₇₅N from interface 2, the N face, (000-1), of Al₀.₂₅Ga₀.₇₅N under Si₃N₄", "stack": "Si₃N₄ on the polar faces of Al₀.₂₅Ga₀.₇₅N", "series": ["the step X–H + H on an anion → bare X + H₂, in a cell of charge +1 (X is the site's own atom), at the dangling bonds in a stack of Si₃N₄ on the polar faces of Al₀.₂₅Ga₀.₇₅N", "X–H + H on an anion → bare X + H₂, in a cell of charge +1 (X is the site's own atom), at the dangling bond that H161 leaves in a stack of Si₃N₄ on the polar faces of Al₀.₂₅Ga₀.₇₅N, and in stacks of the same bonding, by the channel's share of Al"], "model": "The clean cell has 292 atoms and is 11.5 × 11.5 Å in the plane. It repeats 12 Å of Al₀.₂₅Ga₀.₇₅N and 11 Å of amorphous Si₃N₄, with no vacuum. In the plane the Al₀.₂₅Ga₀.₇₅N has r²SCAN's lattice constant of GaN (a = 3.184 Å). About a quarter of each plane's cations are Al, at random, but its band edges are an ordered alloy's. The film is one small network of about 3.0 g/cm³, which stands in for the glass. 10% of its atoms are H, which its band edges and permittivity leave out. Interface 1 has ten Ga–N and three Al–N bonds to the film. Interface 2 has seven N–Si bonds to the film, with three threefold N atoms left unbonded to it. Both faces' bonding was chosen by counting electrons, to fill every bond and to offset the crystal's polarisation. In r²SCAN the highest filled level, which lies mostly on N in the film, is 0.5 eV over the channel's valence edge. The cell has one twofold N atom, five fourfold N atoms and one fivefold Si atom. The cell has the bonds of a model of Si₃N₄ on the polar faces of GaN. That is one of 48 networks that were annealed by switching bonds under a model of springs, with 21 H atoms on chosen sorts of site. The learned potential PET-MAD relaxed the lowest, and r²SCAN chose among eight for a low energy, a clean gap, a small field in the channel and a usual density. The cell was aged until 47 anneals and pushes with PET-MAD proposed nothing that r²SCAN put 0.01 eV lower. r²SCAN then relaxed its atoms and its period. A real interface has many local structures, and this is only one.", "method": "Plane-wave PAW DFT in our DFT code, with waves that fade out about a cutoff of 510 eV and end at 561, the one k-point (¼, ¼, ¼) and 0.01 eV of Gaussian smearing. A model of springs sketched routes for this step, with its possible partners and the sides from which they meet. PET-MAD and another learned potential followed those, and proposed 1 route. The meta-GGA r²SCAN took a single point at each one's top, and relaxed the ends of each, with all atoms free in a fixed lattice. It ran a climbing-image nudged elastic band of five inner images on 1 of them. The screened hybrid HSE06 then relaxed that route's ends and band again. The values in the double range-separated hybrid HISS are single points on HSE06's structures. A charge's periodic images are removed by this study's own solution of Komsa and Pasquarello's model for layered dielectrics. A band edge is the bulk's in the same functional, lined up by the potential in its layer. Every functional's start, top and end were solved with a search for lower electronic states. This is one step at one site of one model, and another mechanism can be lower. The energies have no vibrations, tunnelling or temperature.", "known_errors": "Against 10 measured activation energies of H₂'s reaction with dangling bonds and of the H's loss, with zero-point terms, HSE06 was 0.35 eV off on average (16% of their size). That missed our marks, but beat predicting no change between like cases. The others' mean misses were: HISS 0.36 eV (17%), r²SCAN 0.39 eV (18%). At the Si and Ge of a channel, its barriers counted from H₂ in the gas were on average 0.33 eV too low (21%), and its energies to free an H atom 0.48 eV too high (18%). Some of the measured barriers count from H₂ dissolved in the oxide, which could move that first error by 0.1 eV (6%) either way. Those are all in Si, SiGe, SiC or SiO₂, and no other material's, passivant's or step's energy was checked. This stack's HSE06 barrier for holes from Al₀.₂₅Ga₀.₇₅N into amorphous Si₃N₄, at its (0001) face, is 0.83 eV (19% of the latter layer's calculated gap) under one laboratory's measurement. This stack's HSE06 barrier for electrons from Al₀.₂₅Ga₀.₇₅N into amorphous Si₃N₄, at its (0001) face, is 0.70 eV (94%) over one laboratory's measurement. At the nitride's K centre (a dangling bond on Si with three N behind it), HSE06 had the neutral's spin on that Si, as measured, at 6 of 6 sites, and the measured negative U at 2 of 6 sites (with no value at 1). The mean of its two levels was 1.22 eV too low (27% of the gap). This is no independent check. In 162 cases drawn at random, a wider search from another seed found a top over 0.1 eV lower in r²SCAN for 11, by up to 1.05 eV (65% of its barrier). In 124 cases, VASP's r²SCAN barrier on the same structures differed by 0.01 eV on average (0.9%). A site alone was relaxed once from the clean stack's structure, with no search for lower forms. ", "notes": ["In HSE06 and r²SCAN the step between the relaxed ends differs from its name, as Si204–N237 also breaks and N14–Si204 also forms.", "In HSE06 and r²SCAN the end reacted as it relaxed, so it was relaxed again with N14–H293 and N7–H294 held apart, at about a learned potential's distance. It is no minimum, and energies that count from it depend on that distance.", "In HSE06 the end's H₂ is stretched, so it is bound to the site and not free.", "In HSE06 and r²SCAN the program warned that the band's barrier is doubtful.", "In HSE06 and r²SCAN no point of the path is higher than its end, which stands for the top.", "In HSE06 the path from the end has to climb at least 1.44 eV out of a well past the top, which is more than its barrier. So no rate is given that way.", "In HSE06 the path passes a well of at least 1.44 eV, so it is more than one step, and only one of its tops was climbed.", "In HSE06 the path dips at least 0.45 eV under its start on that side of the top, so the barrier from that dip is higher.", "In r²SCAN the path from the end has to climb at least 1.31 eV out of a well past the top, which is more than its barrier. So no rate is given that way.", "In r²SCAN the path passes a well of at least 1.31 eV, so it is more than one step, and only one of its tops was climbed.", "In r²SCAN the path dips at least 0.46 eV under its start on that side of the top, so the barrier from that dip is higher.", "In HSE06, HISS and r²SCAN the top is lower with more unpaired spins than the path had, and has that state's energy, without a relaxation of its own.", "In HSE06, HISS and r²SCAN the end is lower with more unpaired spins than the path had, and has that state's energy, without a relaxation of its own."], "conventions": "The reaction energy is the end's less the start's. Each is this route's own local minimum, with the reactants or the products side by side, and their lowest form can lie well under it. Atoms keep their numbers in the clean stack, but for added ones and the site's own H, which follow those, and z runs across the layers. Each near atom is given in one periodic image, so a bond may cross the cell's edge. An IAO charge is an atom's charge in our DFT code's intrinsic atomic orbitals. This thin cell's gap is wider than the bulk's, so it can hold a carrier on atoms that it would leave in a thick layer.", "bonds_in_HSE06": {"broken": ["N7–H294", "N14–H293", "Si204–N237"], "formed": ["N14–Si204", "H293–H294"]}, "barrier_eV": {"HSE06": 4.68, "HISS": 5.09, "r²SCAN": 4.03}, "reverse_barrier_eV": {"HSE06": 0.0, "HISS": 0.0, "r²SCAN": 0.0}, "reaction_energy_eV": {"HSE06": 4.68, "HISS": 5.09, "r²SCAN": 4.03}, "eV over the neutral dangling bond alone, H₂ in the gas and a hole at the valence edge of Al₀.₂₅Ga₀.₇₅N": {"start": {"HSE06": -5.44, "HISS": -6.01, "r²SCAN": -4.59}, "top": {"HSE06": -0.77, "HISS": -0.92, "r²SCAN": -0.56}, "end": {"HSE06": -0.77, "HISS": -0.92, "r²SCAN": -0.56}}, "agreement_of_the_functionals": {"spread_of_the_barrier": "1.06 eV, or 23% of HSE06's barrier", "all_give_the_reaction_energy_one_sign": true}, "paths": {"HSE06": {"note": "These energies are of the electronic state that the band followed. With the atoms unmoved, the search for lower states lowered the top by 0.78 eV and the end by 0.78 eV. Only the start, top and end were searched.", "distance_along_it_angstrom": [0.0, 1.54, 2.91, 4.61, 5.95, 7.33, 8.62], "uncorrected_energy_eV": [0.0, 0.99, 0.18, -0.03, 0.73, -0.45, 5.45], "lengths_angstrom": {"N7–H294": [1.02, 1.02, 1.02, 1.02, 1.02, 1.02, 2.0], "N14–Si204": [3.01, 2.69, 2.15, 1.94, 1.95, 1.87, 1.82], "N14–H293": [1.01, 1.29, 2.29, 3.27, 4.34, 4.7, 3.84], "Si204–N237": [1.74, 1.76, 1.93, 2.11, 2.03, 2.4, 2.45], "H293–H294": [3.23, 2.59, 1.91, 2.07, 2.42, 2.39, 0.78]}}, "r²SCAN": {"note": "These energies are of the electronic state that the band followed. With the atoms unmoved, the search for lower states lowered the top by 0.26 eV and the end by 0.26 eV. Only the start, top and end were searched.", "distance_along_it_angstrom": [0.0, 1.47, 2.89, 4.47, 5.86, 7.22, 8.52], "uncorrected_energy_eV": [0.0, 0.84, 0.13, -0.05, 0.5, -0.46, 4.32], "lengths_angstrom": {"N7–H294": [1.02, 1.02, 1.02, 1.02, 1.02, 1.02, 2.0], "N14–Si204": [3.0, 2.69, 2.13, 1.95, 1.95, 1.87, 1.83], "N14–H293": [1.01, 1.22, 2.29, 3.22, 4.39, 4.68, 3.84], "Si204–N237": [1.75, 1.76, 1.95, 2.09, 2.04, 2.4, 2.47], "H293–H294": [3.23, 2.62, 1.91, 1.98, 2.39, 2.34, 0.77]}}}, "hydrogen's_vibrations_in_r²SCAN": {"moving_atoms_with_all_others_held": ["H293", "H294"], "harmonic_modes_per_cm": {"start": [734, 848, 922, 965, 3302, 3434], "top": [385, 473, 502, 608, 688, 3794], "end": [385, 473, 502, 608, 688, 3794]}, "zero_point_energy_to_add_eV": {"barrier": {"H": -0.233, "D": -0.165}, "reverse_barrier": {"H": 0.0, "D": 0.0}, "reaction_energy": {"H": -0.233, "D": -0.165}}}, "electrons_in_HSE06": {"gap of Al₀.₂₅Ga₀.₇₅N, eV": 3.72, "start": {"iao_charges": {"H293": 0.28, "H294": 0.31, "N14": -0.86, "N7": -0.82}}, "top": {"iao_charges": {"H293": 0.05, "H294": -0.01, "N14": -0.94, "N7": -0.72}, "hirshfeld_spins": {"N173": 0.51, "N7": 0.46, "N237": 0.22, "N235": 0.19}, "localised orbitals over the valence edge of Al₀.₂₅Ga₀.₇₅N": [{"eV": 1.22, "spin": "down", "filling": 0.0, "largest_shares": {"N173": 0.43, "N237": 0.2}}]}, "end": {"iao_charges": {"H293": 0.05, "H294": -0.01, "N14": -0.94, "N7": -0.72}, "hirshfeld_spins": {"N173": 0.51, "N7": 0.46, "N237": 0.22, "N235": 0.19}, "localised orbitals over the valence edge of Al₀.₂₅Ga₀.₇₅N": [{"eV": 1.22, "spin": "down", "filling": 0.0, "largest_shares": {"N173": 0.43, "N237": 0.2}}]}}, "ends_in_HSE06": {"start": [{"atom": "H293", "bonds_angstrom": {"N14": 1.009}}, {"atom": "H294", "bonds_angstrom": {"N7": 1.02}}, {"atom": "N14", "bonds_angstrom": {"H293": 1.009, "Al30": 1.894, "Ga19": 1.931, "Ga27": 1.943}, "bond_angles_degrees": [96.6, 99.8, 110.8, 112.4, 116.4, 117.5]}, {"atom": "N7", "bonds_angstrom": {"H294": 1.02, "Ga19": 1.959, "Ga20": 1.963, "Ga25": 1.977}, "bond_angles_degrees": [106.4, 107.3, 108.2, 108.3, 112.9, 113.5]}], "end": [{"atom": "H293", "bonds_angstrom": {"H294": 0.78}}, {"atom": "H294", "bonds_angstrom": {"H293": 0.78}}, {"atom": "N14", "bonds_angstrom": {"Si204": 1.824, "Al30": 1.911, "Ga27": 1.982, "Ga19": 1.984}, "bond_angles_degrees": [103.2, 108.2, 110.2, 110.2, 111.4, 113.3]}, {"atom": "N7", "bonds_angstrom": {"Ga19": 1.9, "Ga20": 1.901, "Ga25": 1.909}, "bond_angles_degrees": [112.9, 115.6, 116.4]}]}, "near_atoms_in_HSE06_angstrom": {"start": {"H294": [-0.03, 0.16, 0.86], "H293": [0.79, -2.96, 1.1], "N7": [0.04, 0.2, 1.87], "N235": [-0.21, 0.89, -2.45], "N183": [1.73, -1.25, -0.74], "N249": [-2.54, -0.63, -0.36], "Ga19": [-0.43, -1.58, 2.53], "N248": [0.72, 2.73, -0.65], "N259": [-2.11, 2.06, -0.42], "N263": [-0.66, -2.9, -0.44], "Ga25": [1.89, 0.73, 2.33], "Si204": [1.07, -2.94, -0.93], "Ga20": [-1.31, 1.47, 2.51], "Si195": [-1.73, 1.79, -2.08], "H184": [1.03, -0.64, -1.16], "N14": [0.98, -2.83, 2.08], "Si223": [-0.72, -0.29, -3.7], "N237": [0.45, -3.28, -2.53], "Al30": [2.76, -2.3, 2.41], "N34": [-0.4, -1.57, 4.44], "N40": [1.84, 0.72, 4.3], "N173": [2.02, -4.27, -0.51], "Ga52": [0.07, 0.23, 5.04], "Ga27": [0.5, -4.63, 2.63], "H163": [-1.22, -5.16, 0.97], "N45": [2.73, -2.32, 4.31], "Ga59": [0.97, -2.83, 5.06], "H174": [1.77, -5.72, 0.99]}, "top, those over 0.1 Å from the start": {"H294": [0.0, 0.0, 0.0], "H293": [0.09, -0.05, -0.77], "N7": [0.07, 0.21, 1.99], "N183": [2.05, -1.6, -0.62], "Ga19": [-0.36, -1.59, 2.41], "N263": [-0.73, -2.92, -0.35], "Si204": [1.01, -2.99, -0.1], "H184": [2.21, -1.84, -1.61], "N14": [1.03, -2.82, 1.72], "N237": [0.43, -3.35, -2.45], "N173": [1.79, -4.49, -0.45], "Ga27": [0.52, -4.57, 2.51]}, "end, those over 0.1 Å from the start": {"H294": [0.0, 0.0, 0.0], "H293": [0.09, -0.05, -0.77], "N7": [0.07, 0.21, 1.99], "N183": [2.05, -1.6, -0.62], "Ga19": [-0.36, -1.59, 2.41], "N263": [-0.73, -2.92, -0.35], "Si204": [1.01, -2.99, -0.1], "H184": [2.21, -1.84, -1.61], "N14": [1.03, -2.82, 1.72], "N237": [0.43, -3.35, -2.45], "N173": [1.79, -4.49, -0.45], "Ga27": [0.52, -4.57, 2.51]}}, "run_times": ["r²SCAN relaxation in our DFT code (292 atoms): 58 s on 16 vCPUs (AMD EPYC).", "r²SCAN single point with a search for lower states in our DFT code, 4 runs (291 to 293 atoms): 126 to 651 s each on 16 vCPUs (AMD EPYC, Intel Xeon).", "sketches of the reaction's routes from a model of springs: 4 s on 2 vCPUs (AMD EPYC).", "searches for saddles and their ends with a learned potential, and not DFT (293 atoms): 114 s on one shared H100.", "search of the reaction's routes with the learned potential PET-MAD (293 atoms): 1,069 s on 16 vCPUs (AMD EPYC).", "r²SCAN single point in our DFT code (293 atoms): 75 s on 16 vCPUs (Intel Xeon).", "r²SCAN relaxation of a reaction's end in our DFT code, 4 runs (291 to 293 atoms): 140 to 443 s each on 16 vCPUs (AMD EPYC, Intel Xeon).", "r²SCAN elastic band in our DFT code (293 atoms): 752 s on 16 vCPUs (AMD EPYC).", "HSE06 relaxation in our DFT code (292 atoms): 342 s on 16 vCPUs (AMD EPYC).", "HSE06 single point with a search for lower states in our DFT code, 4 runs (291 to 293 atoms): 37 to 60 s each on one H200.", "HSE06 relaxation of a reaction's end in our DFT code, 4 runs (291 to 293 atoms): 12 to 44 s each on one H200.", "HSE06 elastic band in our DFT code (293 atoms): 89 s on one H200.", "HISS single point with a search for lower states in our DFT code, 4 runs (291 to 293 atoms): 53 to 84 s each on one H200.", "r²SCAN displacements of hydrogen in our DFT code, 2 runs (293 atoms): 270 to 306 s each on 16 vCPUs (AMD EPYC)."]}